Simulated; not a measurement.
{"formula": "La6SeCl8", "space_group": "R-3", "property": "relaxed structure and formation energy", "method": {"name": "r²SCAN+rVV10", "program": "dft", "known_error": "On layered crystals in our tests, it missed measured formation enthalpies by 0.08 eV per atom and volumes by 1.9% on average. Its competing phases and elements may have used any of our builds. Put on one zero, their energies agreed within 0.13 meV per atom in nine of ten, but about one magnetic run in fifty ended in another state."}, "notes": ["The hull is built from a list of measured and predicted phases of these elements, in the same method. Most of those were relaxed by a learned potential and then loosely by DFT, which in a few left the potential's cell as it was.", "The states at the Fermi level are averaged over about 0.1 eV.", "A label such as Cl1 counts that element's sites, in the structure's order.", "The formation energy is relative to double hcp La, trigonal Se and Cl₂ molecules.", "Our list of phases has no other structure of this formula, so none was compared."], "values": {"formation_energy_eV_per_atom": -2.301, "energy_above_hull_meV_per_atom": 62, "cohesive_energy_eV_per_atom": 4.87, "band_gap_eV": 0.0, "states_at_fermi_level_per_eV_per_atom": 0.49, "unenhanced_sommerfeld_coefficient_mJ_per_K2_per_mol_of_atoms": 1.15, "density_g_per_cm3": 4.78, "volume_Å3_per_atom": 27.72, "magnetic_order": "none", "dimensions_of_bonding": 2, "is_polar": false, "nearest_neighbours_Å": {"La–Cl": 2.87, "La–Se": 2.95}, "neighbours": {"La": "5 Cl (2 at 2.87, 2 at 2.92 and 1 at 2.93 Å) and 1 Se at 2.95 Å [LaCl₅Se octahedron]", "Se": "6 La at 2.95 Å", "Cl1": "6 La at 2.87 Å", "Cl2": "3 La (2 at 2.92 and 1 at 2.93 Å)"}, "shortest_distances_of_other_pairs_Å": {"La–La": 3.96}, "lowest_mixture_of_other_formulas": [{"formula": "LaCl", "space_group": "P6_3/mmc", "share_of_atoms": 0.467, "formation_energy_eV_per_atom": -1.954, "structure_is_by_analogy": true}, {"formula": "LaCl3", "space_group": "P6_3/m", "share_of_atoms": 0.4, "formation_energy_eV_per_atom": -2.871, "structure_is_from": "the Materials Project"}, {"formula": "LaSe", "space_group": "Fm-3m", "share_of_atoms": 0.133, "formation_energy_eV_per_atom": -2.274, "structure_is_from": "the Materials Project"}], "energy_above_that_mixture_meV_per_atom": 62}, "structure": {"cell": {"a": 7.196, "c": 27.819}, "sites": [["La", "18f", 0.0009, 0.3426, 0.9417], ["Se", "3a", 0, 0, 0], ["Cl", "6c", 0, 0, 0.3336], ["Cl", "18f", 0.0013, 0.3259, 0.1183]], "relaxed_in": "r²SCAN+rVV10", "before_relaxation": {"source": "a calculated one from the Alexandria database", "space_group": "R-3", "cell": {"a": 7.211, "c": 30.533}, "sites": [["La", "18f", 0.0003, 0.339, 0.9463], ["Se", "3a", 0, 0, 0], ["Cl", "6c", 0, 0, 0.3334], ["Cl", "18f", 0.0003, 0.3277, 0.1089]]}}, "notes_on_the_results": {"notes": ["DFT reaches this structure both by itself and after a learned potential has taken the relaxation's first steps. No distortion of lower symmetry was looked for, except any that an order of spins or orbitals brings, so the crystal may be unstable against one.", "Through its 1 Se and 5 Cl, La shares edges with 9 La, and corners with 3 La (La–Cl/Se–La 178 to 180°).", "The strongest bonds, judged by their lengths, form layers, and the shortest contact between those is Cl–Cl at 3.58 Å.", "No lower state came from starting with parallel spins."]}, "run_times": {"relaxation_and_ground_state": ["The learned potential PET-MAD, first guess at the structure, which DFT may not use (15 atoms): 11 s on 4 vCPUs (Intel Xeon).", "r²SCAN+rVV10 single point, 3 runs (15 atoms): from 15 s (4×4×4 k-mesh, light settings) to 23 s (25 k-points, spin-polarised) on 4 vCPUs (Intel Xeon), summing to 61 s.", "r²SCAN+rVV10 single point, 2 runs (15 atoms, 4×4×4 k-mesh, spin-polarised, light settings): 11 to 12 s each on 16 vCPUs (Intel Xeon).", "r²SCAN+rVV10 relaxation, 5 runs (15 atoms): from 8 s (49 k-points, 3 steps) to 35 s (245 k-points, 5 steps) on 16 vCPUs (Intel Xeon), summing to 91 s.", "r²SCAN+rVV10 single point with band energies (15 atoms, 128 k-points, bands at 112 k-points): 34 s on 16 vCPUs (AMD EPYC).", "Together these used 44 vCPU-minutes."]}}